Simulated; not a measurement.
{"formula": "MgPd2Al5", "space_group": "Immm", "property": "optical response and colour of a metal", "method": {"name": "r²SCAN", "program": "dft", "known_error": "In our tests on 21 metals, its reflectance near 633 nm missed the measured one by 4 percentage points in the median, but by 19 to 28 in copper, TiN and AuAl₂, and in an earlier test by 38 in VN."}, "notes": ["The spectrum is that of independent particles, without local fields or spin–orbit coupling. The free electrons' damping isn't calculated, but taken as 0.1 eV. The transitions between bands are smeared by 0.1 eV, and their lifetimes, which would smooth peaks and dips, are left out.", "A reflectance is a flat surface's at normal incidence, and the colour is that of its mirror reflection in daylight. They and ε are means over polarisations. The film is free-standing and has that mean ε, and the sunlight is AM1.5G. The sphere is far smaller than the wavelength, and a value for a range is a mean over photon energy.", "The lowest plasmon is taken as the first energy at which ε₁ rises through zero with an ε₂ under 2, or under 5 if that zero is sharp. The strongest peak of energy loss can lie far higher. Over 8 eV ε₁ often grazes zero, so the plasmon can be many eV wide, and another zero could have counted. Its energy hasn't been tested against measurement."], "caution": "The crystal's structure or ground state is in some doubt; see the notes after the results.", "values": {"unscreened_plasma_energy_of_free_electrons_eV": 5.69, "least_unscreened_plasma_energy_over_polarisations_eV": 4.94, "polarisation_of_plasmon_and_onset": "along a", "lowest_plasmon_eV": 15.83, "interband_onset_eV": null, "reflectance_percent": {"450 nm": 63, "550 nm": 61, "633 nm": 61, "650 nm": 61}, "permittivity_at_633_nm": {"ε1": -7.0, "ε2": 19}, "interband_ε2": {"0.5 eV": 56, "0.75 eV": 53, "1 eV": 44, "1.25 eV": 37, "1.5 eV": 26, "2 eV": 19, "3 eV": 14, "5 eV": 5.6}, "plasmonic_quality_−ε1/ε2_at_633_nm": 0.36, "colour_CIELAB": {"L*": 83, "a*": -1, "b*": -1, "C*": 2}, "sunlight_absorbed_by_an_opaque_piece_percent": 32, "daylight_through_a_10_nm_film_percent": 21, "width_of_hyperbolic_range_eV": 0.0, "absorption_of_a_small_sphere_in_water_um2_per_um3": {"400 to 700 nm": 14, "700 to 1350 nm": 4.1}, "mean_interband_ε2_from_800_to_2500_nm": 43}, "structure": {"cell": {"a": 3.815, "b": 7.935, "c": 9.038}, "sites": [["Mg", "2a", 0, 0, 0], ["Pd", "4j", 0.5, 0, 0.2291], ["Al", "2d", 0.5, 0, 0.5], ["Al", "8l", 0, 0.1846, 0.3444]], "relaxed_in": "r²SCAN", "starting_structure": "a calculated one from the Alexandria database"}, "ground_state": {"method": "r²SCAN", "program": "dft", "energy_above_hull_meV_per_atom": 71, "magnetic_order": "none"}, "notes_on_the_results": {"notes": ["The free electrons' plasma energy is 5.69 eV (6.5 along a, 4.9 along b and 5.6 along c). The plasmon is given for light polarised along a, where the crystal conducts best. With the transitions between bands, the lowest plasmon lies at 15.83 eV, where that polarisation's ε₁ rises through zero and ε₂, with the free electrons' part, is 0.49.", "For light polarised along a, the ε₂ of the transitions between bands is already over 1 at 0.3 eV, the lowest energy that is looked at, so no onset is given. A clear window, in which it stays under 1 just above the plasmon, is looked for only where the plasmon lies under 5 eV.", "At 633 nm, by axis, ε is −12 + 21i along a, 3.5 + 17i along b and −13 + 20i along c. Depending on the polarisation, it reflects 67% along a, 48% along b and 68% along c, a contrast of 20 points.", "The absorption of a small sphere of it in water has no strong, clear peak between 0.5 and 5 eV, but rises to 92 μm² per μm³ by 5 eV. The sphere's plasmon needs ε₁ near −3.5 and a small ε₂.", "From 1.83 eV to 2.41 eV, ε₁ is negative for one polarisation and positive for another. But to count as hyperbolic it has to be larger in size than ε₂ in both, and no such range is 0.05 eV wide. Within that stretch it comes nearest at 2.16 eV, where ε is −12 + 20i along a, 6.6 + 20i along b and −10 + 18i along c.", "The remaining notes are on the crystal's structure and ground state.", "Started from a learned potential's guess instead, DFT relaxes the crystal into another form, with space group Immm and 16.21 Å³ per atom, which is 8 meV per atom lower, and which the energy above the hull doesn't count."]}, "run_times": {"this_property": ["r²SCAN single point with independent-particle optics (8 atoms, 540 k-points, 270-point k-mesh for the optics, 83 bands, k·p interpolation between the k-points): 50 s on 4 vCPUs (AMD EPYC)."]}}